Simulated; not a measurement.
{"material": "amorphous Si₇₂Ti₁₆Al₁₂ oxide", "family": "silicate glasses and oxynitrides", "design": {"base": "Si", "second": "Al", "second_percent": 12, "third": "Ti", "third_percent": 16, "fourth": null, "fourth_percent": 0, "nitrogen": 0}, "nominal_atomic_percent": {"Al": 4.08, "O": 65.99, "Si": 24.49, "Ti": 5.44}, "method": "The learned potential PET-MAD-S 1.6 cooled 6 melts of about 100 atoms (starting temperature 3900 to 4500 K) at 86 to 98 K/ps, with its pressure corrected to DFT's, to 45% of their starting temperature, and then to 300 K in a few ps. r²SCAN+rVV10 then relaxed each glass's atoms and volume at 0 K. Springs kept the hot anions from pairing. So fast a quench leaves more disorder than a real glass has, and the composition may really crystallise or unmix. VASP then calculated the cells in r²SCAN+rVV10 at one k-point, without spin. A learned potential proposes how the ions follow a strain or a field, and directions in which it slides are pinned. That can leave one cell's modulus a fifth too high. The moduli are Voigt's averages, an upper bound. Neighbours are counted within 1.32 times the cation's usual distance to its three nearest anions, and their means are over the cations. The mean bond length averages each kind of bond's median. The formation energy is from the elements' crystals and molecules, with no correction. The electrons' responses are plain r²SCAN's. The spectrum is of independent electrons on a finer mesh, with the empty bands raised by HSE06's shift. Tauc's line is fitted where α is 30,000 to 200,000 per cm, and no gap is given where it ends well below the cells' lowest transitions. The index is at 633 nm, from ε∞ in a finite field, with that spectrum's dispersion.", "check_against_measurements": {"summary": "Against measurements on dense films and bulk glasses of oxides and oxynitrides, this method's mean error, and its root-mean-square error in a change, were: density 1% low and 5% (45 cases); Young's modulus 18% low and 21% (29 cases); index 1% high and 3% (34 cases); dielectric constant κ 3% low and 37% (76 cases); Tauc gap 13% low and 23% (31 cases, and 1 with no value). Over amorphous materials of all sorts, they were 1% high and 2% for 50 bond lengths, and 1% high and 13% for 53 coordination numbers. No formation energy or thermal conductivity was compared.", "properties": {"density": {"bar": "met", "least_change_taken_as_resolved": "12%"}, "Young's modulus": {"bar": "missed, with an error in a change of 21% (23% among films), against a bar of 11% and 64% for predicting no change", "least_change_taken_as_resolved": "26%"}, "refractive index": {"bar": "missed, with an error in a change of 4.1% among films, against a bar of 3.5% and 19% for predicting no change", "least_change_taken_as_resolved": "7%"}, "dielectric constant κ": {"bar": "missed, with an error in a change of 37% (45% among films), against a bar of 15% and 90% for predicting no change", "least_change_taken_as_resolved": "57%"}, "Tauc gap": {"bar": "missed, with an error in a change of 23%, against a bar of 9% and 39% for predicting no change", "least_change_taken_as_resolved": "26%"}, "mean bond length": {"bar": "missed, with an error in a change of 2.7% among films, against a bar of 2% and 22% for predicting no change", "least_change_taken_as_resolved": "4%"}, "mean coordination number": {"bar": "missed, with an error in a change of 13% (15% among films), against a bar of 10% and 69% for predicting no change", "least_change_taken_as_resolved": "17%"}}}, "density_g_per_cm3": {"mean": 2.486, "standard_error": 0.036, "cells": 6}, "youngs_modulus_gpa": {"mean": 74.152, "standard_error": 2.483, "cells": 4}, "refractive_index": {"mean": 1.597, "standard_error": 0.012, "cells": 4}, "static_dielectric_constant": {"mean": 5.402, "standard_error": 0.194, "cells": 4}, "tauc_gap_ev": {"mean": 4.748, "standard_error": 0.04, "cells": 4}, "mean_coordination": {"mean": 4.084, "standard_error": 0.021, "cells": 6}, "mean_bond_length_angstrom": {"mean": 1.673, "standard_error": 0.003, "cells": 6}, "formation_energy_ev_per_atom": {"mean": -3.013, "standard_error": 0.005, "cells": 6}, "neighbours": {"Al": {"O": {"number": 4.083, "median_distance_angstrom": 1.751}}, "O": {"Al": {"number": 0.249, "median_distance_angstrom": 1.751}, "Si": {"number": 1.482, "median_distance_angstrom": 1.621}, "Ti": {"number": 0.373, "median_distance_angstrom": 1.829}}, "Si": {"O": {"number": 4.0, "median_distance_angstrom": 1.621}}, "Ti": {"O": {"number": 4.455, "median_distance_angstrom": 1.829}}}, "spectrum": {"note": "Near and below the gap it includes the defect states that so fast a quench leaves.", "photon_energy_ev": [3.7, 4.2, 4.7, 5.2, 5.7, 6.2, 6.7, 7.2, 7.7], "epsilon_2": [0.0, 0.0, 0.021, 0.16, 0.556, 1.015, 1.082, 0.987, 0.978]}, "notes_on_the_results": {"remarks": ["Cell 2 gave no elastic constants. They came out unstable, which this method's noise can cause.", "Cell 6 gave no elastic constants. They came out unstable, which this method's noise can cause.", "HSE06's highest filled and lowest empty levels at Γ, which may be a defect's, lie 4.57, 4.55, 4.90, 4.39 eV apart in the cells. It puts the six levels on each side of the gap 1.35 eV further apart, on average, than r²SCAN does.", "Tauc's line is fitted to the cells' mean r²SCAN spectrum of independent electrons, raised by that much, where α is 30,000 to 200,000 cm⁻¹. α first reaches 10,000 cm⁻¹ at 4.95 eV and 100,000 cm⁻¹ at 5.80 eV.", "The cells' own indices are 1.606, 1.572, 1.581, 1.626, and those cells' mean density is 2.510 g/cm³."]}, "run_times": ["melt and quench on the learned potential PET-MAD-S 1.6 (with VASP's single points, to correct its pressure), 6 runs (97 to 100 atoms): 7,758 to 8,314 s each on 4 vCPUs (AMD EPYC).", "r²SCAN+rVV10 relaxation in VASP, 6 runs (97 to 100 atoms): 368 to 2,420 s each on 16 vCPUs (AMD EPYC, Intel Xeon).", "r²SCAN response to a field in VASP, 4 runs (97 to 100 atoms): 1,287 to 2,183 s each on 16 vCPUs (AMD EPYC).", "r²SCAN+rVV10 force constants in VASP, 4 runs (97 to 100 atoms): 740 to 1,222 s each on 16 vCPUs (AMD EPYC, Intel Xeon).", "r²SCAN+rVV10 elastic constants in VASP, 4 runs (97 to 100 atoms): 737 to 1,630 s each on 16 vCPUs (AMD EPYC, Intel Xeon).", "HSE06 levels in VASP, 4 runs (97 to 100 atoms): 97 to 184 s each on 16 vCPUs (AMD EPYC).", "r²SCAN optical spectrum in VASP, 4 runs (97 to 100 atoms): 381 to 937 s each on 16 vCPUs (AMD EPYC, Intel Xeon).", "r²SCAN response to a field in VASP (again, by damped steps, as the Born charges had missed their sum rule), 3 runs (100 atoms): 1,617 to 2,883 s each on 16 vCPUs (AMD EPYC, Intel Xeon).", "r²SCAN+rVV10 elastic constants in VASP, with no result, 2 runs: 1,397 to 1,668 s each on 16 vCPUs (AMD EPYC)."]}